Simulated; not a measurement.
{"formula": "MgPd3Zn3", "space_group": "R-3m", "property": "orbital make-up of the electronic states", "method": {"name": "r²SCAN, with Löwdin's projections of the states", "program": "our DFT code", "known_error": "In our tests on 61 crystals, our DFT code and VASP agreed within 0.05 eV on a centre and 1 point on a share nine times in ten, but another choice of orbitals often changes a share by 10 to 60% of itself, and typically moves a centre by 0.1 eV, or by 0.3 for an early metal's d and 0.7 for a metal's p."}, "notes": ["Our DFT code projects the states on free atoms' orbitals, made orthogonal by Löwdin's method, and our own script averages over energy, so counts and shares are approximate.", "A shell's centre is the mean energy of the middle 80% of its filled states, over all its element's atoms, and its marks are the means around their 10% and 90% points. Its count includes its share of the bonds, so a formally empty shell has one too.", "In our tests against measurement (in arXiv:1505.05245 and arXiv:2007.11150), r²SCAN put the d states of Zn and Cd 1.6 to 3.2 eV too high.", "Energies are from the Fermi level, and states are counted down to −12 eV, or −17 for Zn 3d. A shell may have gaps between its marks, so its centre is a mean and needn't be a level. Weight in a distant band can pull a mark far out, and the centre too.", "Densities of states are of both spins, and are converged to about 5%, except beside narrow peaks and in dips. Those at the Fermi level are averaged over about 0.1 eV, so beside a steep edge they take in its tail."], "caution": "Some of these results are doubtful; see the notes after them.", "values": {"filled_shells": {"Pd 4d": {"electrons_per_atom": 9.6, "centre_eV": -3.41, "lower_mark_eV": -5.2, "upper_mark_eV": -2.2}, "Zn 3d": {"electrons_per_atom": 10.0, "centre_eV": -7.39, "lower_mark_eV": -7.7, "upper_mark_eV": -6.8}}, "states_at_the_fermi_level_per_eV_per_atom": 0.34, "mean_states_per_eV_per_atom_in_ranges_from_the_fermi_level": {"−1.5 to 0 eV": 0.26, "−0.3 to 0 eV": 0.42, "0 to 0.3 eV": 0.26, "0 to 1.5 eV": 0.31}, "shares_at_the_fermi_level_percent": {"Pd 4d": 22, "Zn 3d": 1, "the rest": 77}, "states_at_the_fermi_level_per_eV_per_atom_of_its_element": {"Pd 4d": 0.18, "Zn 3d": 0.006}}, "structure": {"cell": {"a": 8.614, "c": 5.165}, "sites": [["Mg", "3a", 0, 0, 0], ["Pd", "9d", 0.5, 0, 0.5], ["Zn", "9e", 0.5, 0, 0]], "relaxed_in": "r²SCAN", "starting_structure": "a calculated one from the Alexandria database"}, "ground_state": {"method": "r²SCAN", "program": "our DFT code", "energy_above_hull_meV_per_atom": 58, "magnetic_order": "none"}, "notes_on_the_results": {"notes": ["Within 1.5 eV of the Fermi level the density of states, per eV and atom and averaged over about 0.1 eV, is highest (0.43) at −0.20 eV. It stays above half of that from −0.68 to +0.28 eV. Within 1.5 eV of the Fermi level it is lowest (0.17) at −0.75 eV.", "The rest of the states lies in shells that aren't named, such as most elements' outer s, or in no orbital, as between the atoms. At the Fermi level it is so large that the named shells are a poor description. Most metals' empty p shells aren't projected on, so their neighbours' counts and shares take in part of that weight."]}, "run_times": {"this_property": ["Our DFT code, r²SCAN single point with density of states (7 atoms, 9×9×9 k-mesh, 16×16×16 k-mesh for the density of states): 17 s on 16 vCPUs (AMD EPYC)."]}}